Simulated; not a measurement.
{"formula": "RbAgB2Cl8", "space_group": "R-3", "property": "band gap", "method": {"name": "HSE06, without phonons or spin–orbit coupling, but for the values that name the coupling", "program": "dft"}, "notes": ["Coordinates of k are in the reciprocal axes of the conventional cell."], "values": {"band_gap_eV": 5.75, "gap_type": "indirect", "valence_top_at": "zone-boundary point k = (0.5, 0, 0.5)", "conduction_bottom_at": "Γ", "least_direct_gap_eV": 5.92, "least_direct_gap_at": "zone-boundary point k = (0, 0.5, 1)", "band_gap_with_spin_orbit_eV": 5.73}, "structure": {"cell": {"a": 6.014, "c": 26.305}, "sites": [["Rb", "3a", 0, 0, 0], ["Ag", "3b", 0, 0, 0.5], ["B", "6c", 0, 0, 0.2515], ["Cl", "6c", 0, 0, 0.3219], ["Cl", "18f", 0.0209, 0.303, 0.7716]], "relaxed_in": "r²SCAN+rVV10", "starting_structure": "a calculated one from the Alexandria database"}, "ground_state": {"method": "r²SCAN+rVV10", "program": "dft", "energy_above_hull_meV_per_atom": 8, "band_gap_eV": 4.66, "magnetic_order": "none"}, "notes_on_the_results": {"notes": ["The gap with spin–orbit coupling is HSE06's, less the 0.02 eV that the coupling takes from the gap in r²SCAN on this structure."], "on_the_method": {"known_error": "In our tests on ten ionic halides to which it gave 4 to 6 eV, HSE06 was 1.1 to 2.6 eV narrower than the measured band gap."}}, "run_times": {"this_property": ["HSE06 single point with band energies (12 atoms, 25 k-points, bands at 4 k-points): 7 s on 16 vCPUs (AMD EPYC).", "r²SCAN single point, 2 runs (12 atoms): 7 s (32 k-points) and 13 s (196 k-points) on 4 vCPUs (Intel Xeon).", "r²SCAN single point with band energies, 3 runs (12 atoms, 32 k-points): from 9 s (bands at 15 k-points) to 22 s (bands at 51 k-points) on 4 vCPUs (Intel Xeon), summing to 48 s.", "r²SCAN+SOC single point with band energies (12 atoms, 32 k-points, with a search for the band edges over many further k-points): 13 s on 16 vCPUs (Intel Xeon).", "Together these used 9.9 vCPU-minutes.", "Of these, the runs added for a study of the band edges with spin–orbit coupling (methods run: r²SCAN, r²SCAN+SOC) used 8.0 vCPU-minutes.", "A calculation may also rest on runs that weren't added for it."]}}